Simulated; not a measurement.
{"formula": "La2Cu2GeSi", "space_group": "P-6m2", "property": "plasma frequency and Fermi velocity", "method": {"name": "r²SCAN", "program": "The DFT code and BoltzTraP2 26.3.1", "known_error": "In our tests on 28 metals, its plasma frequencies missed the measured ones by 13% in the median and were mostly too high, most of all in the magnets Fe and FeSn, at 1.7 and 2.6 times the measured."}, "notes": ["BoltzTraP2 interpolated the bands from 312 irreducible k-points. The sums over the Fermi surface are at 300 K, without spin–orbit coupling. The plasma frequency is Drude's, unscreened. All electrons are taken to have one mean free path λ, which isn't calculated. Correlations that make electrons heavier are left out."], "structure": {"cell": {"a": 4.265, "c": 8.297}, "sites": [["La", "2g", 0, 0, 0.2489], ["Cu", "1c", "1/3", "2/3", 0], ["Cu", "1f", "2/3", "1/3", 0.5], ["Ge", "1d", "1/3", "2/3", 0.5], ["Si", "1e", "2/3", "1/3", 0]], "relaxed_in": "r²SCAN", "starting_structure": "a calculated one from the Open Quantum Materials Database"}, "values": {"plasma_frequency_eV": 2.1, "rms_fermi_velocity_1e5_m_per_s": 3.9, "resistivity_times_mean_free_path_1e-16_ohm_m2": 49.4, "lowest_plasma_frequency_eV": 1.16, "highest_plasma_frequency_eV": 2.44, "resistivity_times_mean_free_path_along_best_axis_1e-16_ohm_m2": 38.8, "resistivity_times_mean_free_path_along_worst_axis_1e-16_ohm_m2": 108}, "ground_state": {"method": "r²SCAN", "program": "dft", "energy_above_hull_meV_per_atom": 2, "magnetic_order": "none"}, "notes_on_the_results": {"notes": ["The plasma frequency is 2.44 eV in the ab plane and 1.16 along c, with a root mean square of 2.10. On their own k-mesh, these sums have 0.24 states per eV and atom at the Fermi level.", "The resistivity times λ is 38.8 × 10⁻¹⁶ Ω m² in the ab plane and 108 along c, with a harmonic mean of 49.4."]}, "run_times": {"this_property": ["r²SCAN single point with band energies, 2 runs (6 atoms, 405 k-points): 16 s (bands at 64 k-points) and 24 s (bands at 150 k-points) on 4 vCPUs (AMD EPYC).", "r²SCAN single point with band energies, 3 runs (6 atoms, 405 k-points): from 9 s (bands at 312 k-points) to 13 s (bands at 320 k-points) on 16 vCPUs (AMD EPYC), summing to 34 s.", "BoltzTraP2, band interpolation and Boltzmann transport, 3 runs (6 atoms): from 5 s (6 bands, 64 irreducible k-points) to 5 s (7 bands, 312 irreducible k-points) on 4 vCPUs (AMD EPYC), summing to 15 s.", "Together these used 13 vCPU-minutes."]}}